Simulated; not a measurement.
{"formula": "Ca10Pt7Si3", "space_group": "P6_3/mcm", "property": "surface energy and work function", "of": {"face": "(1 0 -1 0)", "terminations": ["Ca2Pt3Si, with 2 Ca at 1.96 Å beneath it as cut", "2 Ca, with Si at 0.20 Å beneath it as cut"]}, "method": {"name": "r²SCAN on a slab", "program": "dft", "known_error": "In our r²SCAN tests, work functions were 0.2 eV too low on average and up to 0.7 (37 faces of 16 crystals), and five elements' mean surface energies within 21% of measurement; compounds' are untested."}, "notes": ["The surface stress is rough: in our test on one face of a metal, it went from 0.8 to 1.9 N/m with the mesh and the thickness.", "The cut breaks 16.5 Ca–Pt (2.98 to 3.39 Å), 9.9 Ca–Ca (3.61 to 3.84 Å), 8.2 Ca–Si (3.11 to 3.15 Å) and 1.6 Pt–Si (2.50 Å) bonds per nm², for the two new faces together.", "The slab's two sides differ, so its energy and stress are their means, and any pair of numbers is in the order of the terminations.", "The slab is bare and stoichiometric. A learned potential (PET-OMat) chose its cut and starting positions, from which r²SCAN relaxed it, with its middle held. A reconstruction may have been missed, and no other thickness was tried.", "The values leave out spin–orbit coupling."], "structure": {"cell": {"a": 8.754, "c": 13.852}, "sites": [["Ca", "4c", "1/3", "2/3", 0.25], ["Ca", "4d", "1/3", "2/3", 0], ["Ca", "12k", 0.2592, 0, 0.1071], ["Pt", "2a", 0, 0, 0.25], ["Pt", "12k", 0.4078, 0, 0.5977], ["Si", "6g", 0.7145, 0, 0.25]], "relaxed_in": "r²SCAN", "starting_structure": "a measured one from the Crystallography Open Database", "slab": {"atoms": 80, "thickness_A": 15.2, "surface_cell": {"a": 8.75, "b": 13.85, "gamma": 90.0}}}, "values": {"mean_surface_energy_J_per_m2": 0.95, "work_function_eV": [3.47, 2.92], "mean_tensile_surface_stress_averaged_over_directions_N_per_m": 0.9, "outer_atoms_move_out_from_slab_middle_A": [{"Pt": -0.22, "Ca": 0.03, "Si": 0.13}, {"Ca": -0.07}]}, "ground_state": {"method": "r²SCAN", "program": "dft", "energy_above_hull_meV_per_atom": 0, "magnetic_order": "none"}, "run_times": {"this_property": ["The learned potential PET-OMat, first guess at the structure, which DFT may not use (40 atoms): 12 s on 4 vCPUs (AMD EPYC).", "The learned potential PET-OMat, screening and relaxations of candidate slabs, 4 runs: from 70 s (at most 112 atoms, 1 face) to 6.5 min (at most 168 atoms, 9 faces) on 16 vCPUs, summing to 11 min.", "r²SCAN relaxation in a fixed cell, 5 runs (cell with vacuum): from 45 s (40 atoms, 25 k-points, 4 steps) to 9.2 min (80 atoms, 15 k-points, 5 steps) on 16 vCPUs (Intel Xeon), summing to 22 min.", "r²SCAN single point, 8 runs: from 34 s (40 atoms, 49 k-points, cell with vacuum) to 6.9 min (80 atoms, 28 k-points, cell with vacuum) on 16 vCPUs (Intel Xeon), summing to 25 min.", "Together these used 16 vCPU-hours.", "These runs were for 5 cuts of its faces together."]}}